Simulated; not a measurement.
{"property": "adsorption energy", "adsorbate": "TaCl5", "adsorbate_name": "tantalum pentachloride", "adsorbate_formula": "Cl5Ta", "surface": "a free monolayer of WS₂", "series": ["Adsorption of compounds of Ta on a free monolayer of WS₂, changing the ligands", "Adsorption of the compounds MCl5 on a free monolayer of WS₂, changing the central atom M", "Adsorption of TaCl5 on layered materials, changing the material"], "definition": "The energy of the slab with one adsorbate, less those of the relaxed clean slab and the free adsorbate, so that a negative one means binding. It has no zero-point, thermal or spin–orbit term.", "method": "Plane-wave PAW DFT, with a dipole correction and Gaussian smearing of 0.01 eV, extrapolated to none. r²SCAN+rVV10 relaxed the slabs at a cutoff of 570 eV with a shifted 2×2 mesh. rev-vdW-DF2, RPBE-D3, HSE06-D3 and ωB97M-V are self-consistent single points on those structures, at 510 eV (570 for ωB97M-V). D3 is the dftd3 library's, with zero damping for RPBE and Becke–Johnson damping for HSE06. The free adsorbate is in a box, at Γ. The DFT code's cutoffs are the middle of a smooth edge, and its single points have its search for lower electronic states. The slab's runs have no spin, and that with the adsorbate was tested for a magnetic state.", "slab": "The sheet has the bulk crystal's lattice, and one atom is held so that it can't drift. Its cell has 32 S and 16 W, and one adsorbate on one side, which is 0.72 per nm².", "search": "The learned potential PET-MAD with D3 and another learned potential proposed poses from 208 starts and 48 further moves. DFT took a few steps in 10 trials, and went on to relax 4. The search was for the whole molecule, and didn't look for its reactions, whose products may lie much lower. Starts were put in contact, so a barrier may lie between the gas and a structure here.", "known_errors": "Against 9 measured energies of hydrocarbons, N₂ and CO on graphite or graphene, r²SCAN+rVV10 passed our check. It missed them by 0.01 eV on average (3% of their mean), and changes between like cases by 0.02 eV (7%). The other methods' errors in the energies were 6% in rev-vdW-DF2 and 6% in RPBE-D3. None of those adsorbates had Cl or Ta, so this case counts as unchecked. In 76 adsorptions of molecules on silicon and, less often, its oxide and nitride, mostly weak ones, the mean differences from our values corrected to CCSD(T) were 8% (0.05 eV) for r²SCAN+rVV10, 10% for rev-vdW-DF2, 12% for ωB97M-V, 15% for RPBE-D3 and 17% for HSE06-D3. In 70 random cases, two searches that were at least as thorough as this one differed by over 0.05 eV in five (by up to 1.2 eV, or about 50%), and in a sixth only one of them found a minimum with the molecule whole. So a lower structure is missed in a few per cent or more. In 25 cases, 1.3 to 2 times the area moved the energy by 0.02 eV on average (1%), and 0.19 at most. In 27 cases on nine crystalline faces, a slab half as thick again moved it by 0.01 eV on average (1%) and 0.08 at most, but on rutile TiO₂(110) the thickness moved it by up to 0.3 eV (12%).", "adsorption_energy_eV": {"r²SCAN+rVV10": -0.45, "rev-vdW-DF2": -0.42, "RPBE-D3": -0.54, "HSE06-D3": -0.81, "ωB97M-V": -0.55}, "agreement": "The 5 functionals agree on the sign. They span 0.39 eV, or 87% of r²SCAN+rVV10's value.", "in_r²SCAN+rVV10": {"geometry": {"about": "A bond here is a distance within 0.4 Å of the sum of two covalent radii, or 0.3 Å with H.", "binding": "No atom of it is within bonding distance of the surface, and it has no ordinary hydrogen bond.", "pair_that_comes_nearest_to_a_bond_ang": {"adsorbate Cl to surface S": 3.55}, "height_of_its_lowest_Cl_over_the_outermost_S_ang": 3.19, "its_most_changed_bonds_free_and_adsorbed_ang": {"Ta–Cl": [[2.267, 2.263], [2.319, 2.323], [2.267, 2.269], [2.267, 2.269]]}, "largest_move_in_the_slab_but_for_H_ang": {"S": 0.0}, "shortest_distance_to_its_periodic_images_ang": 8.72}, "parts_of_the_energy_eV": {"straining_the_slab": 0.0, "straining_the_adsorbate": 0.0, "joining_the_two_in_those_shapes": -0.45}, "rVV10's_term_within_the_whole_eV": -0.36, "bader_charges_e": {"net_on_the_adsorbate's_atoms": -0.01}, "dipole_of_the_free_adsorbate_debye": 0.01, "shift_of_the_vacuum_level_on_adsorption_eV": -0.05, "vibrations": {"about": "Harmonic and unscaled. The slab is fixed. Modes against the surface are rough, and those under 100 cm⁻¹ aren't listed.", "free_per_cm": [406, 405, 405, 365, 332, 188, 187, 167, 141, 141], "adsorbed_per_cm": [409, 404, 400, 361, 330, 190, 185, 167, 143, 140], "change_of_zero_point_energy_on_adsorption_eV": 0.01}, "structure": {"about": "In Å, from the slab's nearest atom, with z along the outward normal.", "cell_ang": [[12.682, 0.0, 0.0], [-6.341, 10.983, 0.0], [0.0, 0.0, 24.0]], "adsorbate": ["Ta 3.17 1.44 4.20", "Cl 3.17 2.37 6.27", "Cl 5.15 0.99 3.19", "Cl 1.18 1.00 3.19", "Cl 3.17 3.56 3.23", "Cl 3.16 -0.68 5.12"], "nearest_atoms_of_the_slab": ["S 0.00 0.00 0.00", "S 6.35 0.00 0.00", "S 1.59 2.75 0.00", "S 4.76 2.75 0.00", "S 3.17 5.49 0.00", "S 3.17 0.00 0.01", "S -1.58 2.75 0.00", "S 7.93 2.75 0.00", "W 4.76 0.92 -1.56", "W 1.59 0.92 -1.56"]}}, "orbital_levels_from_the_vacuum_eV": {"about": "A thin slab's edges differ from a thick crystal's, and may be those of either face. An empty level within 1.2 eV of the vacuum is left out.", "r²SCAN+rVV10": {"clean_slab_over_the_whole_zone": {"highest_filled": -5.95, "lowest_empty": -3.98}, "free_adsorbate": {"highest_filled": -8.12, "lowest_empty": -4.33}, "clean_slab_on_the_mesh": {"highest_filled": -6.01, "lowest_empty": -3.9}, "with_the_adsorbate_on_the_mesh": {"highest_filled": -5.95, "lowest_empty": -4.33, "shares_of_those_on_the_adsorbate": [0.01, 0.98]}}, "HSE06": {"clean_slab_over_the_whole_zone": {"highest_filled": -6.12, "lowest_empty": -3.79}, "free_adsorbate": {"highest_filled": -8.75, "lowest_empty": -4.07}, "clean_slab_on_the_mesh": {"highest_filled": -6.19, "lowest_empty": -3.69}, "with_the_adsorbate_on_the_mesh": {"highest_filled": -6.15, "lowest_empty": -4.05, "shares_of_those_on_the_adsorbate": [0.0, 0.99]}}}, "runs_below": "They are those on the slab with its adsorbate, and any that ran out of memory. The references' had like inputs, and are left out with their warnings. The first steps were stopped after six on purpose, which the DFT code can call a failure.", "run_times": ["relaxations with a learned potential, and not DFT (54 atoms): 5 s on one shared H100.", "search for poses with the learned potential PET-MAD-S 1.6.0 and D3 (54 atoms): 277 s on 16 vCPUs (Intel Xeon).", "r²SCAN+rVV10 first steps from several poses in the DFT code, 3 runs (54 atoms): 448 to 1,064 s each on 8 vCPUs (Intel Xeon).", "r²SCAN+rVV10 relaxation, 4 runs (54 atoms): 46 to 294 s each on 8 vCPUs (AMD EPYC, Intel Xeon).", "r²SCAN+rVV10 forces at displaced structures, for vibrations, in the DFT code (54 atoms): 1,282 s on 8 vCPUs (AMD EPYC).", "r²SCAN+rVV10 single point, 2 runs (54 atoms): 359 to 455 s each on 8 vCPUs (Intel Xeon).", "rev-vdW-DF2 and RPBE single points (54 atoms): 194 s on 8 vCPUs (Intel Xeon).", "HSE06 single point (54 atoms): 1,224 s on 8 vCPUs (Intel Xeon).", "run in the DFT code that needed more memory: 2,409 s on 8 vCPUs (AMD EPYC).", "ωB97M-V single point (54 atoms): 2,587 s on 16 vCPUs (AMD EPYC)."]}